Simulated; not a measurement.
{"formula": "La3Rh2", "space_group": "P-3m1", "property": "plasma frequency and Fermi velocity", "method": {"name": "r²SCAN", "program": "The DFT code and BoltzTraP2 26.3.1", "known_error": "In our tests on 28 metals, its plasma frequencies missed the measured ones by 13% in the median and were mostly too high, most of all in the magnets Fe and FeSn, at 1.7 and 2.6 times the measured."}, "notes": ["BoltzTraP2 interpolated the bands from 449 irreducible k-points. The sums over the Fermi surface are at 300 K, without spin–orbit coupling. The plasma frequency is Drude's, unscreened. All electrons are taken to have one mean free path λ, which isn't calculated. Correlations that make electrons heavier are left out."], "values": {"plasma_frequency_eV": 3.61, "rms_fermi_velocity_1e5_m_per_s": 4.38, "resistivity_times_mean_free_path_1e-16_ohm_m2": 17.2, "lowest_plasma_frequency_eV": 3.24, "highest_plasma_frequency_eV": 3.78, "resistivity_times_mean_free_path_along_best_axis_1e-16_ohm_m2": 15.5, "resistivity_times_mean_free_path_along_worst_axis_1e-16_ohm_m2": 22.1}, "structure": {"cell": {"a": 4.245, "c": 9.364}, "sites": [["La", "1a", 0, 0, 0], ["La", "2d", "1/3", "2/3", 0.3317], ["Rh", "2d", "1/3", "2/3", 0.8121]], "relaxed_in": "r²SCAN", "starting_structure": "a calculated one from the Alexandria database"}, "ground_state": {"method": "r²SCAN", "program": "dft", "energy_above_hull_meV_per_atom": 40, "magnetic_order": "none"}, "notes_on_the_results": {"notes": ["The plasma frequency is 3.78 eV in the ab plane and 3.24 along c, with a root mean square of 3.61. On their own k-mesh, these sums have 0.76 states per eV and atom at the Fermi level.", "The resistivity times λ is 15.5 × 10⁻¹⁶ Ω m² in the ab plane and 22.1 along c, with a harmonic mean of 17.2.", "The remaining notes are on the crystal's structure and ground state.", "Another structure of this formula, one from the Materials Project in space group R-3, lies 23 meV per atom below the crystal."]}, "run_times": {"this_property": ["r²SCAN single point with band energies, 2 runs (5 atoms, 405 k-points): 21 s (bands at 68 k-points) and 25 s (bands at 168 k-points) on 4 vCPUs (Intel Xeon).", "r²SCAN single point with band energies, 3 runs (5 atoms, 405 k-points): from 9 s to 19 s (both of those: bands at 320 k-points) on 16 vCPUs (Intel Xeon), summing to 44 s.", "BoltzTraP2, band interpolation and Boltzmann transport, 3 runs (5 atoms): from 3 s (3 bands, 68 irreducible k-points) to 5 s (4 bands, 449 irreducible k-points) on 4 vCPUs (Intel Xeon), summing to 11 s.", "Together these used 16 vCPU-minutes."]}}